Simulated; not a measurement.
{"formula": "Na2TlNpBr6", "space_group": "R3", "property": "Mössbauer parameters", "of": {"nucleus": "237Np"}, "method": {"name": "r²SCAN", "program": "dft", "known_error": "In our tests its isomer shifts missed 6 measured ones by 6 mm/s on average, of a range of 92."}, "notes": ["The parameters are for atoms at rest. They are calculated with harder PAW data than usual. Velocities are for the γ ray of 59.54 keV. They are calculated without the U, on the structure and in the magnetic order that r²SCAN+U gave. The coupling is eQVzz, for the ground level's tabulated quadrupole moment Q of +3886 mb (Stone, IAEA, INDC(NDS)-0833, 2021).", "The isomer shift is against NpAl₂, from the density at the nucleus by a straight line that is fitted to the measured shifts of 6 sites. So few sites, of which only one is in a metal, make the known error itself unsure. The one of Np(VI) was missed by 16 mm/s when it was left out of the fit. We haven't compared this nucleus's calculated couplings with measured ones.", "Spin–orbit coupling is left out, which can move the gradients at and beside Tl and Np. In our tests it moved some heavy elements' by next to nothing, and Bi's in Bi₂Se₃ by over half.", "The gradients are those of the magnetic state, whose order, uneven filling of the orbitals or slight distortion can give a site a gradient or an asymmetry that the structure's symmetry forbids.", "The remaining notes are on the crystal's structure and ground state.", "The ground state's moments on neptunium are the spins alone, without the orbital moments that spin–orbit coupling brings. The real moments on neptunium, and their order, may be quite different, or they may vanish.", "r²SCAN+U can choose the wrong magnetic order, or give one to a crystal that really has none."], "caution": "The crystal's structure or ground state is in some doubt; see the notes after the results.", "structure": {"cell": {"a": 7.575, "c": 20.817}, "sites": [["Na", "3a", 0, 0, 0], ["Na", "3a", 0, 0, 0.4874], ["Tl", "3a", 0, 0, 0.1985], ["Np", "3a", 0, 0, 0.6805], ["Br", "9b", -0.0044, 0.34, 0.4178], ["Br", "9b", 0.0178, 0.6108, 0.2551]], "relaxed_in": "r²SCAN+U (U = 1 eV on Np)", "starting_structure": "a calculated one from the Alexandria database"}, "values": {"sites": {"Np": {"isomer_shift_mm_per_s": 29, "quadrupole_coupling_mm_per_s": null}}}, "ground_state": {"method": "r²SCAN+U", "program": "dft", "energy_above_hull_meV_per_atom": 36, "magnetic_order": "ferromagnetic", "kind_of_order_is_decided_in_this_method": false}, "notes_on_the_results": {"notes": ["At Np the calculation gives a quadrupole coupling eQVzz of −9.03 mm/s, from Vzz = −4.62 along c and η = 0, with Vzz in 10²¹ V/m².", "No quadrupole coupling is given as a value, since the f shell may be partly filled, and this calculation can't be relied on for which of its orbitals are filled.", "No hyperfine field is given, since at Np it usually comes mostly from the 5f electrons' orbital moment, which needs spin–orbit coupling.", "The remaining notes are on the crystal's structure and ground state.", "The magnetic order is undecided, since the lowest states are too close to rank with confidence. The spins lie 7.6 Å or more apart and hardly couple, so they would be paramagnetic at all but the lowest temperatures.", "The electrons with a U may settle in several states, and this is the lowest that a search found in this cell."]}, "run_times": {"this_property": ["r²SCAN single point (10 atoms, 3×3×3 k-mesh, spin-polarised): 49 s on 4 vCPUs (Intel Xeon).", "r²SCAN single point (10 atoms, 5×5×5 k-mesh, spin-polarised): 40 s on 16 vCPUs (Intel Xeon).", "r²SCAN single point with electric field gradients (10 atoms, 5×5×5 k-mesh, spin-polarised, 800 eV cutoff): 1.9 min on 16 vCPUs (Intel Xeon).", "Together these used 45 vCPU-minutes."]}}